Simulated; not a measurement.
{"formula": "C22H32N2O5", "space_group": "P1", "property": "band gap", "method": {"name": "HSE06, without phonons or spin–orbit coupling, but for the values that name the coupling", "program": "dft", "known_error": "In our tests on crystals of molecules or rare-gas atoms, HSE06's gap was 2 to 4.6 eV narrower than our G₀W₀'s and 3.8 narrower than one measured band gap, though 0.3 above one edge of absorption."}, "notes": ["Coordinates of k are in the reciprocal axes of the conventional cell."], "structure": {"cell": {"a": 4.985, "b": 10.019, "c": 10.757, "alpha": 92.17, "beta": 95.56, "gamma": 102.3}, "sites": [["C", "1a", 0, 0, 0], ["C", "1a", 0.0126, 0.4412, 0.2967], ["C", "1a", 0.04, 0.5845, 0.9263], ["C", "1a", 0.0541, 0.5915, 0.7853], ["C", "1a", 0.0815, 0.7386, 0.7434], ["C", "1a", 0.0798, 0.8218, 0.3619], ["C", "1a", 0.135, 0.6915, 0.364], ["C", "1a", 0.163, 0.3661, 0.9645], ["C", "1a", 0.2146, 0.131, 0.9906], ["C", "1a", 0.3598, 0.1205, 0.8737], ["C", "1a", 0.4078, 0.1632, 0.1115], ["C", "1a", 0.6106, 0.1909, 0.4926], ["C", "1a", 0.6772, 0.0659, 0.5542], ["C", "1a", 0.6809, 0.6081, 0.6221], ["C", "1a", 0.691, 0.7381, 0.2078], ["C", "1a", 0.7452, 0.6079, 0.21], ["C", "1a", 0.7872, 0.5076, 0.7105], ["C", "1a", 0.7879, 0.7465, 0.6938], ["C", "1a", 0.8193, 0.2451, 0.4014], ["C", "1a", 0.8278, 0.3835, 0.6369], ["C", "1a", 0.8574, 0.8453, 0.2841], ["C", "1a", 0.9674, 0.5835, 0.2886], ["H", "1a", 0.1021, 0.9158, 0.0196], ["H", "1a", 0.1744, 0.8154, 0.8189], ["H", "1a", 0.2143, 0.4388, 0.3453], ["H", "1a", 0.2092, 0.9054, 0.4213], ["H", "1a", 0.2097, 0.1081, 0.7907], ["H", "1a", 0.2372, 0.6378, 0.9766], ["H", "1a", 0.213, 0.7551, 0.6671], ["H", "1a", 0.2287, 0.549, 0.7626], ["H", "1a", 0.3094, 0.6732, 0.4242], ["H", "1a", 0.2902, 0.1796, 0.1892], ["H", "1a", 0.4497, 0.0303, 0.8766], ["H", "1a", 0.4084, 0.1636, 0.437], ["H", "1a", 0.4084, 0.3214, 0.5942], ["H", "1a", 0.5028, 0.0765, 0.1308], ["H", "1a", 0.5242, 0.209, 0.8651], ["H", "1a", 0.4569, 0.5794, 0.6005], ["H", "1a", 0.5724, 0.2529, 0.1059], ["H", "1a", 0.5182, 0.0257, 0.6143], ["H", "1a", 0.5166, 0.7562, 0.1474], ["H", "1a", 0.6149, 0.5246, 0.1502], ["H", "1a", 0.6297, 0.473, 0.7734], ["H", "1a", 0.687, -0.0137, 0.4839], ["H", "1a", 0.6651, 0.7553, 0.7717], ["H", "1a", 0.7735, 0.6076, 0.5339], ["H", "1a", 0.7732, 0.4002, 0.9647], ["H", "1a", 0.7801, 0.8329, 0.6358], ["H", "1a", 0.8171, 0.9474, 0.2835], ["H", "1a", 0.8763, 0.0939, 0.6111], ["H", "1a", 0.8645, 0.9738, 0.9126], ["H", "1a", 0.8764, 0.0119, 0.0761], ["H", "1a", 0.879, 0.6337, 0.956], ["H", "1a", 0.9897, 0.3869, 0.2051], ["O", "1a", 0.0449, 0.2345, 0.9779], ["O", "1a", 0.0578, 0.3625, 0.6197], ["O", "1a", 0.4095, 0.4112, 0.9563], ["O", "1a", 0.8, 0.3701, 0.3693], ["O", "1a", 0.9741, 0.181, 0.3593], ["N", "1a", 0.5948, 0.2993, 0.5832], ["N", "1a", 0.9758, 0.4448, 0.9637]], "relaxed_in": "r²SCAN+rVV10", "starting_structure": "a measured one from the Crystallography Open Database"}, "values": {"band_gap_eV": 5.29, "gap_type": "indirect", "valence_top_at": "zone-boundary point k = (0.5, 0, −0.5)", "conduction_bottom_at": "zone-boundary point k = (0, 0, 0.5)", "least_direct_gap_eV": 5.53, "least_direct_gap_at": "zone-boundary point k = (0.5, 0, 0)", "band_gap_with_spin_orbit_eV": 5.29}, "ground_state": {"method": "r²SCAN+rVV10", "program": "dft", "energy_above_hull_meV_per_atom": 123, "band_gap_eV": 4.49, "magnetic_order": "none"}, "notes_on_the_results": {"notes": ["Spin–orbit coupling doesn't change the gap in r²SCAN on this structure, and so is taken not to change HSE06's."]}, "run_times": {"this_property": ["HSE06 single point with band energies (61 atoms, 12 k-points, bands at 6 k-points): 2.1 min on 16 vCPUs (Intel Xeon).", "r²SCAN single point, 2 runs (61 atoms): 6 s (20 k-points) and 44 s (84 k-points) on 16 vCPUs.", "r²SCAN single point with band energies, 3 runs (61 atoms, 20 k-points): from 10 s (bands at 15 k-points) to 73 s (bands at 93 k-points) on 16 vCPUs, summing to 97 s.", "r²SCAN+SOC single point with band energies (61 atoms, 20 k-points, with a search for the band edges over many further k-points): 75 s on 16 vCPUs (AMD EPYC).", "Together these used 92 vCPU-minutes.", "Of these, the runs added for a study of the band edges with spin–orbit coupling (methods run: r²SCAN, r²SCAN+SOC) used 59 vCPU-minutes.", "A calculation may also rest on runs that weren't added for it."]}}